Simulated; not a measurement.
{"formula": "Sc4IrAu2Zn", "space_group": "R-3m", "property": "electric field gradients and quadrupole couplings", "method": {"name": "r²SCAN", "program": "dft", "known_error": "These runs use's own PAW data, which differ from the ground state's."}, "notes": ["The gradients are for atoms at rest. Vzz is the tensor's principal value of largest size. A coupling is the size of eQVzz/h, for the isotope's tabulated quadrupole moment Q (Stone, IAEA, INDC(NDS)-0833, 2021). A site's number counts its element's sites in the structure's order.", "Spin–orbit coupling is left out, which can move the gradients at and beside Ir and Au. In our tests it moved some heavy elements' by next to nothing, and Bi's in Bi₂Se₃ by over half."], "caution": "Some of these results are doubtful; see the notes after them.", "values": {"sites": {"Sc1": {"Vzz_1e21_V_per_m2": -1.3, "asymmetry": 0.0, "isotope": "45Sc", "quadrupole_coupling_size_MHz": 6.89, "highest_NQR_line_MHz": 1.48}, "Sc2": {"Vzz_1e21_V_per_m2": 1.18, "asymmetry": 0.0, "isotope": "45Sc", "quadrupole_coupling_size_MHz": 6.3, "highest_NQR_line_MHz": 1.35}, "Ir": {"Vzz_1e21_V_per_m2": 5.26, "asymmetry": 0.0, "isotope": "191Ir", "quadrupole_coupling_size_MHz": 104, "highest_NQR_line_MHz": 51.9}, "Au": {"Vzz_1e21_V_per_m2": 1.78, "asymmetry": 0.0, "Vzz_axis": "along c (towards a neighbouring Sc)", "isotope": "197Au", "quadrupole_coupling_size_MHz": 23.5, "highest_NQR_line_MHz": 11.8}, "Zn": {"Vzz_1e21_V_per_m2": -1.75, "asymmetry": 0.0, "isotope": "67Zn", "quadrupole_coupling_size_MHz": 5.15, "highest_NQR_line_MHz": 1.55}}}, "structure": {"cell": {"a": 4.714, "c": 23.075}, "sites": [["Sc", "6c", 0, 0, 0.1194], ["Sc", "6c", 0, 0, 0.3704], ["Ir", "3a", 0, 0, 0], ["Au", "6c", 0, 0, 0.2424], ["Zn", "3b", 0, 0, 0.5]], "relaxed_in": "r²SCAN", "starting_structure": "a calculated one from the Alexandria database"}, "ground_state": {"method": "r²SCAN", "program": "dft", "energy_above_hull_meV_per_atom": 18, "magnetic_order": "none"}, "notes_on_the_results": {"notes": ["By Löwdin's projections in the DFT code, Au's d orbitals hold 9.58 electrons, and dxy + dx²−y² − (dxz + dyz)/2 − dz² is 0.00, with z along the axis of Vzz. These counts move charge from anions to cations, so they compare only between sites with like neighbours, and to about 0.03 electron. A positive imbalance makes Vzz more positive, but uneven p orbitals, which aren't counted, often outweigh it.", "The gradient at Au is less sure than the known error says. Those of linear gold(I) were 11 to 38% too small, and those of square-planar gold(III) up to 1.9 mm/s off, most of all where the measured one is near zero.", "The gradient at Ir is less sure than the known error says.", "At Sc1, Sc2, Ir and Zn, a coarser mesh of k-points may change the gradient by up to a quarter, or by 0.04 × 10²¹ V/m² where it is small."]}, "run_times": {"this_property": ["r²SCAN single point with electric field gradients (8 atoms, 2,916 k-points): 42 s on 4 vCPUs (AMD EPYC).", "r²SCAN single point with electric field gradients on a coarser k-mesh as a check (8 atoms, 1,372 k-points): 70 s on 4 vCPUs (Intel Xeon).", "r²SCAN single point (8 atoms, 784 k-points): 27 s on 4 vCPUs (AMD EPYC).", "Together these used 9.3 vCPU-minutes."]}}